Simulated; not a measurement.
{"formula": "C11H21N3", "space_group": "Cc", "property": "effective masses", "method": {"name": "r²SCAN+rVV10 without spin–orbit coupling or phonons, as the bare bands' conductivity masses, averaged over each edge's carriers at 300 K", "program": "The DFT code and BoltzTraP2 26.3.1"}, "notes": ["A carrier's mass is the harmonic mean over directions.", "The distance to the next band is the least at one k-point, among the states within 0.1 eV of the edge.", "A density-of-states mass gives the effective density of states at 300 K, and can lie under the conductivity mass where a band isn't parabolic.", "Values are capped at 50 mₑ. A heavier mass is only rough, and the interpolation's noise can make it far too light.", "The remaining notes are on the crystal's structure and ground state.", "In a crystal of molecules, the gap in r²SCAN+rVV10 was typically 35 to 45% narrower than by G₀W₀ in our tests."], "caution": "Some of these results are doubtful; see the notes after them.", "structure": {"cell": {"a": 7.376, "b": 16.506, "c": 8.994, "beta": 92.91}, "sites": [["C", "4a", 0, -0.0004, 0], ["C", "4a", 0.0605, 0.4867, 0.6511], ["C", "4a", 0.1097, 0.3438, 0.8987], ["C", "4a", 0.1075, 0.2249, 0.5244], ["C", "4a", 0.1541, 0.1368, 0.2126], ["C", "4a", 0.1891, 0.0367, 1.004], ["C", "4a", 0.2073, 0.0982, 0.8791], ["C", "4a", 0.2058, 0.3167, 0.3169], ["C", "4a", 0.248, 0.2409, 0.4091], ["C", "4a", 0.4272, 0.073, 0.2021], ["C", "4a", 0.4471, 0.1316, 0.3066], ["H", "4a", 0.0204, 0.4512, 0.1765], ["H", "4a", 0.0765, 0.4838, 0.5308], ["H", "4a", 0.0906, 0.3494, 1.018], ["H", "4a", 0.0952, 0.2786, 0.5942], ["H", "4a", 0.0753, 0.3125, 0.2547], ["H", "4a", 0.1064, 0.146, 0.8891], ["H", "4a", 0.1465, 0.2806, 0.8786], ["H", "4a", 0.1494, 0.1739, 0.5952], ["H", "4a", 0.1932, 0.4751, 0.7057], ["H", "4a", 0.1853, 0.0685, 0.7715], ["H", "4a", 0.225, 0.3812, 0.8711], ["H", "4a", 0.202, 0.3689, 0.3913], ["H", "4a", 0.2863, 0.0122, 0.4888], ["H", "4a", 0.3105, 0.3274, 0.2374], ["H", "4a", 0.3425, 0.1254, 0.885], ["H", "4a", 0.3767, 0.2523, 0.4708], ["H", "4a", 0.3981, 0.4532, 0.5067], ["H", "4a", 0.4476, 0.2969, 0.7407], ["H", "4a", 0.4736, 0.2889, 0.9735], ["H", "4a", 0.4841, 0.4576, 0.0923], ["H", "4a", 0.4786, 0.4659, 0.8959], ["N", "4a", 0.2454, 0.0738, 0.1474], ["N", "4a", 0.2784, 0.1701, 0.3159], ["N", "4a", 0.4864, 0.3438, 0.677]], "relaxed_in": "r²SCAN+rVV10", "starting_structure": "a measured one from the Crystallography Open Database"}, "values": {"electron_mass_mₑ": 1.4, "electron_masses_by_direction_mₑ": {"at 3° from a": 1.1, "along b": 1.5, "at 3° from the normal to the ab plane": 1.7}, "electron_density_of_states_mass_mₑ": 1.4, "effective_density_of_conduction_states_at_300_K_per_cm3": 4e+19, "conduction_bottom_at": "Γ", "distance_to_the_next_conduction_band_eV": 0.3, "hole_mass_mₑ": 20, "hole_masses_by_direction_mₑ": {"along b": 14, "at 9° from c": 16, "at 9° from the normal to the bc plane": "over 50"}, "hole_density_of_states_mass_mₑ": 11, "effective_density_of_valence_states_at_300_K_per_cm3": 9.2e+20, "valence_top_at": "Γ", "distance_to_the_next_valence_band_eV": 0.0}, "ground_state": {"method": "r²SCAN+rVV10", "program": "dft", "energy_above_hull_meV_per_atom": 101, "magnetic_order": "none"}, "notes_on_the_results": {"notes": ["Holes, whose edge lies at Γ: 14.1 mₑ along b, 16.0 at 9° from c and 64 at 9° from the normal to the bc plane, with a harmonic mean of 20.1. Their density-of-states mass, with all bands and valleys, is 11.0 mₑ. At the edge's own wavevector, the next band lies 0.09 eV lower. Among the states within 0.1 eV of the edge, that vertical distance falls to zero.", "The remaining notes are on the crystal's structure and ground state.", "Its volume ends 7% smaller than in the measured structure from which it began. The calculation leaves out thermal and zero-point expansion."], "on_the_method": {"known_error": "We have no test on crystals of molecules or on bands as narrow as its holes', whose masses depend strongly on the functional, and whose real carriers often hop as small polarons."}}, "run_times": {"this_property": ["r²SCAN+rVV10 single point with band energies, 5 runs (70 atoms, 3×3×3 k-mesh): from 28 s (bands at 38 k-points) to 1.9 min (bands at 320 k-points) on 16 vCPUs (AMD EPYC), summing to 5.3 min.", "BoltzTraP2, band interpolation and Boltzmann transport (70 atoms, 4 bands, 404 irreducible k-points): 4 s on 4 vCPUs (AMD EPYC).", "Together these used 85 vCPU-minutes."]}}